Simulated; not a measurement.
{"formula": "Hf3Al4C6", "space_group": "R-3m", "property": "optical response and colour of a metal", "method": {"name": "r²SCAN", "program": "dft", "known_error": "In our tests on 21 metals, its reflectance near 633 nm missed the measured one by 4 percentage points in the median, but by 19 to 28 in copper, TiN and AuAl₂, and in an earlier test by 38 in VN."}, "notes": ["The spectrum is that of independent particles, without local fields or spin–orbit coupling. The free electrons' damping isn't calculated, but taken as 0.1 eV. The transitions between bands are smeared by 0.1 eV, and their lifetimes, which would smooth peaks and dips, are left out.", "A reflectance is a flat surface's at normal incidence, and the colour is that of its mirror reflection in daylight. They and ε are means over polarisations. The film is free-standing and has that mean ε, and the sunlight is AM1.5G. The sphere is far smaller than the wavelength, and a value for a range is a mean over photon energy. The dip is the lowest clear local minimum from 390 to 750 nm, and its place is only rough.", "The lowest plasmon is taken as the first energy at which ε₁ rises through zero with an ε₂ under 2, or under 5 if that zero is sharp. The strongest peak of energy loss can lie far higher. Over 8 eV ε₁ often grazes zero, so the plasmon can be many eV wide, and another zero could have counted. Its energy hasn't been tested against measurement."], "structure": {"cell": {"a": 3.312, "c": 48.865}, "sites": [["Hf", "3a", 0, 0, 0], ["Hf", "6c", 0, 0, 0.3879], ["Al", "6c", 0, 0, 0.1478], ["Al", "6c", 0, 0, 0.2319], ["C", "6c", 0, 0, 0.0827], ["C", "6c", 0, 0, 0.1923], ["C", "6c", 0, 0, 0.3059]], "relaxed_in": "r²SCAN", "starting_structure": "a calculated one from the Materials Project"}, "values": {"unscreened_plasma_energy_of_free_electrons_eV": 2.7, "least_unscreened_plasma_energy_over_polarisations_eV": 0.85, "polarisation_of_plasmon_and_onset": "across c", "lowest_plasmon_eV": 20.74, "interband_onset_eV": null, "reflectance_percent": {"450 nm": 27, "550 nm": 25, "633 nm": 35, "650 nm": 37}, "permittivity_at_633_nm": {"ε1": 1.8, "ε2": 7.8}, "dip_in_reflectance": {"wavelength_nm": 510, "reflectance_percent": 24}, "interband_ε2": {"0.5 eV": 11, "0.75 eV": 5.0, "1 eV": 8.8, "1.25 eV": 12, "1.5 eV": 16, "2 eV": 7.2, "3 eV": 6.4, "5 eV": 6.2}, "colour_CIELAB": {"L*": 59, "a*": 10, "b*": 0, "C*": 10}, "sunlight_absorbed_by_an_opaque_piece_percent": 63, "daylight_through_a_10_nm_film_percent": 56, "width_of_hyperbolic_range_eV": 0.18, "absorption_of_a_small_sphere_in_water_um2_per_um3": {"400 to 700 nm": 14, "700 to 1350 nm": 6.7}, "mean_interband_ε2_from_800_to_2500_nm": 10}, "ground_state": {"method": "r²SCAN", "program": "dft", "energy_above_hull_meV_per_atom": 20, "magnetic_order": "none"}, "notes_on_the_results": {"notes": ["The free electrons' plasma energy is 2.70 eV (3.2 across c and 0.9 along c). The plasmon is given for light polarised across c, where the crystal conducts best. That polarisation's ε₁ first rises through zero at 0.84 eV, but with an ε₂ of 5.5 that is too damped to count as a plasmon. The lowest zero that is sharp, or has little loss, is the plasmon at 20.74 eV.", "Up to 8 eV, the mean ε₂ of the transitions between bands has local peaks of 16 at 1.5 eV, 7.3 at 3.8 eV and 11 at 6.5 eV. For light polarised across c, the ε₂ of the transitions between bands is already over 1 at 0.3 eV, the lowest energy that is looked at, so no onset is given. A clear window, in which it stays under 1 just above the plasmon, is looked for only where the plasmon lies under 5 eV.", "Between 0.5 and 5 eV, a small sphere of it in water absorbs with its most prominent peak at 1.99 eV, where its cross-section for each volume is 19 μm² per μm³ and ε is 1.2 + 7.0i for the polarisation that absorbs most. By 5 eV that cross-section has risen further, to 24. The sphere's plasmon needs ε₁ near −3.5 and a small ε₂.", "From 0.3 eV, the lowest energy that is looked at, to 0.48 eV the crystal is hyperbolic: ε₁ is negative for one polarisation and positive for another, and in both larger in size than ε₂. The loss matters least at 0.36 eV, where ε is −75 + 36i across c and 23 + 16i along c. Its upper end is set by the positive ε₁, and just beyond it ε is 21 + 21i along c."]}, "run_times": {"this_property": ["r²SCAN single point with independent-particle optics (13 atoms, 392 k-points, 66 empty bands): 17 min on 4 vCPUs (AMD EPYC)."]}}